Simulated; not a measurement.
{"formula": "Na3Mg2PaTe6", "space_group": "C2/m", "property": "relaxed structure and formation energy", "method": {"name": "r²SCAN+rVV10", "program": "dft", "known_error": "On compounds of Pa to Cm in our tests, with or without rVV10, it missed over 50 measured formation enthalpies by 0.07 to 0.08 eV per atom and 147 volumes by 2.2% on average. Its competing phases and elements may have used any of our builds. Put on one zero, their energies agreed within 0.13 meV per atom in nine of ten, but about one magnetic run in fifty ended in another state."}, "notes": ["A learned potential took the relaxation's first steps, and DFT finished it. No distortion of lower symmetry was looked for, except any that an order of spins or orbitals brings, so the crystal may be unstable against one.", "The values with spin–orbit coupling rest on a further run, with no atom moved. All the others leave it out. With Pa to Cm we haven't tested the coupling's effect on the formation energy against measurement, and it can differ much between functionals and between programs.", "The hull is built from a list of measured and predicted phases of these elements, in the same method. Most of those were relaxed by a learned potential and then loosely by DFT, which in a few left the potential's cell as it was.", "In our tests the cohesive energies of Th to Cm missed by up to 1 eV per atom.", "A label such as Na1 counts that element's sites, in the structure's order.", "The formation energy is relative to bcc Na, hcp Mg, tetragonal Pa and trigonal Te.", "Our list of phases has no other structure of this formula, so none was compared.", "Few compounds of Pa have been made, so a missing competing phase is likelier than usual.", "Protactinium has no stable isotope, so this crystal is radioactive.", "The gap in r²SCAN+rVV10 is typically 20 to 30% too narrow, by our tests.", "With spin–orbit coupling a gap in r²SCAN+rVV10 is usually too narrow, so it needn't be nearer the real one than the gap without."], "structure": {"cell": {"a": 7.423, "b": 12.849, "c": 7.829, "beta": 108.43}, "sites": [["Na", "2a", 0, 0, 0], ["Na", "4g", 0, 0.3351, 0], ["Mg", "4h", 0, 0.167, 0.5], ["Pa", "2d", 0, 0.5, 0.5], ["Te", "4i", 0.2397, 0, 0.7266], ["Te", "8j", 0.2435, 0.3322, 0.7281]], "relaxed_in": "r²SCAN+rVV10", "before_relaxation": {"source": "a calculated one from the Alexandria database", "space_group": "C2/m", "cell": {"a": 7.479, "b": 12.95, "c": 7.969, "beta": 108.24}, "sites": [["Na", "2a", 0, 0, 0], ["Na", "4g", 0, 0.3353, 0], ["Mg", "4h", 0, 0.1672, 0.5], ["Pa", "2d", 0, 0.5, 0.5], ["Te", "4i", 0.2392, 0, 0.7234], ["Te", "8j", 0.2423, 0.3325, 0.725]]}}, "values": {"formation_energy_eV_per_atom": -1.093, "energy_above_hull_meV_per_atom": 0, "cohesive_energy_eV_per_atom": 3.5, "band_gap_eV": 1.28, "gap_is_direct": true, "least_direct_gap_eV": 1.28, "density_g_per_cm3": 5.22, "volume_Å3_per_atom": 29.52, "magnetic_order": "none", "formation_energy_with_spin_orbit_eV_per_atom": -1.097, "band_gap_with_spin_orbit_eV": 1.1, "least_direct_gap_with_spin_orbit_eV": 1.11, "dimensions_of_bonding": 3, "is_polar": false, "nearest_neighbours_Å": {"Mg–Te": 2.99, "Pa–Te": 3.01, "Na–Te": 3.19}, "neighbours": {"Na1": "6 Te (2 at 3.19 and 4 at 3.20 Å) [NaTe₆ octahedron, angles 84 to 96°]", "Na2": "6 Te (2 at 3.19 and 4 at 3.20 Å) [NaTe₆ octahedron, angles 84 to 97°]", "Mg": "6 Te at 2.99 Å [MgTe₆ octahedron]", "Pa": "6 Te at 3.01 Å [PaTe₆ octahedron]", "Te1": "2 Mg at 2.99 Å, 1 Pa at 3.01 Å and 3 Na at 3.19 Å", "Te2": "2 Mg at 2.99 Å, 1 Pa at 3.01 Å and 3 Na at 3.20 Å"}, "lowest_mixture_of_other_formulas": [{"formula": "Na3PaTe4", "space_group": "P2/c", "share_of_atoms": 0.667, "formation_energy_eV_per_atom": -1.119, "structure_is_from": "Alexandria"}, {"formula": "MgTe", "space_group": "P6_3mc", "share_of_atoms": 0.333, "formation_energy_eV_per_atom": -1.029, "structure_is_from": "the Materials Project"}], "energy_above_that_mixture_meV_per_atom": -3}, "notes_on_the_results": {"notes": ["Through its 6 Te, each Na shares edges with 6 Na, 4 Mg and 2 Pa, and corners with 4 Mg and 2 Pa. Through its 6 Te, Mg shares edges with 6 Na, 3 Mg and 3 Pa, and corners with 6 Na. Through its 6 Te, Pa shares edges with 6 Na and 6 Mg, and corners with 6 Na.", "No moments survive from a start with parallel spins.", "The band gap is direct, at a point near k = (0.32, 1, −0.33). The conduction bands are as low at the zone-boundary point k = (0, 1, 0.5), to within 0.01 eV. Here k is in the reciprocal axes of the conventional cell."]}, "run_times": {"relaxation_and_ground_state": ["The learned potential PET-MAD, first guess at the structure, which DFT may not use (12 atoms): 9 s on 4 vCPUs (AMD EPYC).", "r²SCAN+rVV10 single point, 2 runs (12 atoms, 3×3×3 k-mesh): 18 s and 21 s (spin-polarised) on 4 vCPUs (Intel Xeon).", "r²SCAN+rVV10 single point (12 atoms, 5×5×5 k-mesh): 13 s on 16 vCPUs (Intel Xeon).", "r²SCAN+rVV10 relaxation (12 atoms, 3×3×3 k-mesh, 5 steps): 10 s on 16 vCPUs (Intel Xeon).", "r²SCAN+rVV10 single point with band energies, 2 runs (12 atoms, 3×3×3 k-mesh): 9 s (bands at 31 k-points) and 15 s (bands at 70 k-points) on 16 vCPUs (Intel Xeon).", "r²SCAN+rVV10 single point with band energies (12 atoms, 3×3×3 k-mesh, bands at 22 k-points): 31 s on 4 vCPUs (Intel Xeon).", "r²SCAN+rVV10+SOC single point with band energies, 2 runs (12 atoms, 3×3×3 k-mesh): 17 s (with a search for the band edges over many further k-points) and 19 s (bands at 11 k-points) on 16 vCPUs (Intel Xeon).", "Together these used 27 vCPU-minutes."]}}